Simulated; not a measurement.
{"formula": "MgCdMnF6", "space_group": "P-31c", "property": "magnetic ground state among collinear orders", "method": {"name": "r²SCAN+U (U = 1.7 eV on Mn)", "program": "dft", "known_error": "On oxides and halides with a U in our tests, it told rightly whether a magnet has a net moment or is an antiferromagnet in 158 of 184, missed measured ordered moments by 0.3 μB on average, and gave an order to 10 of 11 that really have none. Its competing phases and elements may have used any of our builds. Put on one zero, their energies agreed within 0.13 meV per atom in nine of ten, but about one magnetic run in fifty ended in another state."}, "notes": ["The moments are spins alone, and a site's is that within a sphere whose radius is about 0.4 of its atom's shortest bond.", "In our tests on five chlorides and bromides, the gap in r²SCAN with a U was up to 1.5 eV too narrow. We have tested no fluoride, whose gap may be several eV too narrow."], "caution": "Some of these results are doubtful; see the notes after them.", "values": {"magnetic_order": "antiferromagnetic", "kind_of_order_is_decided_in_this_method": false, "net_moment_μB_per_formula_unit": 0.0, "site_moments_μB": {"Mn": [4.31, -4.31]}, "list_of_orders": [{"order": "the ground state's order (spins opposed in all of the Mn–Mn pairs at 4.48 Å and none at 5.42 Å)", "energy_meV_per_magnetic_atom": -0.4}, {"order": "spins opposed in half of the Mn–Mn pairs at 4.48 Å and none at 5.42 Å", "energy_meV_per_magnetic_atom": -0.2}, {"order": "spins opposed in none of the Mn–Mn pairs at 4.48 Å and 2/3 at 5.42 Å", "energy_meV_per_magnetic_atom": -0.1}, {"order": "spins opposed in half of the Mn–Mn pairs at 4.48 Å and 2/3 at 5.42 Å", "energy_meV_per_magnetic_atom": -0.1}, {"order": "parallel spins", "energy_meV_per_magnetic_atom": 0}]}, "structure": {"cell": {"a": 5.416, "c": 8.965}, "sites": [["Mg", "2c", "1/3", "2/3", 0.25], ["Cd", "2d", "2/3", "1/3", 0.25], ["Mn", "2b", 0, 0, 0], ["F", "12i", 0.0343, 0.3502, 0.1286]], "relaxed_in": "r²SCAN+U (U = 1.7 eV on Mn)", "starting_structure": "a calculated one from the Alexandria database"}, "ground_state": {"method": "r²SCAN+U", "program": "dft", "energy_above_hull_meV_per_atom": 53}, "notes_on_the_results": {"notes": ["By their coarse meshes of k-points, the list's energies can be several meV off.", "The lowest orders that were compared lie within 1 meV per magnetic atom of each other, so in this method the crystal would order only below about 10 K, if at all, unless other pairs of spins couple more strongly.", "The magnetic order is undecided, since the lowest states are too close to rank with confidence. One of them has a net moment of 5.0 μB per formula unit, and the values are for another. Spins are opposed in all of the Mn–Mn pairs at 4.48 Å and in none at 5.42 Å. The spins form alternating (001) layers, 4.5 Å apart.", "This is the lowest state found from seven collinear starts. The list's distances and energies, per Mn, are from rougher runs with fewer k-points, on the structure relaxed from parallel spins. With the full k-points, and relaxed only where that promised a gain, this state lies 0.4 meV per Mn below parallel spins. Relaxing this order promised next to no gain, so its structure is the one to which the parallel start relaxed. The gap depends on the order: in r²SCAN+U and on the same k-points, another state, with a net moment of 5.0 μB per formula unit, has a gap that is 0.27 eV narrower. The list leaves out further states, from −0.1 up."]}}